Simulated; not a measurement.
{"formula": "PbFe3(PO4)(SO4)(OH)6", "space_group": "R3m", "property": "magnetic ordering temperature, exchange couplings and magnons", "method": {"name": "r²SCAN+U (U = 2.5 eV on Fe) fit to collinear orders' energies, with a classical Monte Carlo", "program": "The DFT code and UppASD 6.0.2", "known_error": "On oxides and fluorides with a U it was mostly too low, and came within a quarter of the measured ordering temperature for 7 of 9 in our first test but only 1 of 11 in a second, where it gave 0.1 to 2 times the measured one, and it was far too high for a ferromagnetic iodide."}, "notes": ["These values belong to the calculated collinear order, which may well not be the real one, and another order would have others.", "The couplings are from the energies of collinear orders, with the relaxed crystal held. 14 runs were made, in cells of up to 52 atoms. The k-meshes have 24 to 50 points. The order's distortion, which is averaged out of the structure, is left out of these runs too. It lowers the calculated order, so the model can understate that order's stability and its ordering temperature.", "The model leaves out anisotropy, which can hold a collinear order against a small gain.", "The Curie–Weiss temperature is much rougher than an ordering temperature, and can have the wrong sign where couplings compete.", "A coupling's neighbours are the number of such pairs that an atom of its first site has, on average.", "With the same couplings, quantum spins S would have mean-field and Curie–Weiss temperatures (S + 1)/S times as large as these classical ones.", "With a U the couplings and magnons may still be too strong. Classical spins order too low, which can hide that in the temperature.", "The values leave out spin–orbit coupling.", "The remaining notes are on the crystal's structure and ground state.", "In our tests on oxides, the gap in r²SCAN with a U missed measured ones by 0.5 eV on average, and was about as often too wide as too narrow.", "r²SCAN+U can choose the wrong magnetic order, or give one to a crystal that really has none."], "caution": "Some of these results are doubtful; see the notes after them.", "values": {"neel_temperature_K": null, "mean_field_temperature_K": null, "curie_weiss_temperature_K": -392, "model_keeps_the_order": false, "magnon_bandwidth_meV": null, "mean_spins_with_what_they_induce_μB": {"Fe": 5.0}, "chief_couplings": [{"pair": "Fe–Fe", "distance_Å": 3.6, "neighbours": 2, "spins": "67% opposed", "J_meV": -22.6}, {"pair": "Fe–Fe", "distance_Å": 3.72, "neighbours": 2, "spins": "67% opposed", "J_meV": -26.4}, {"pair": "Fe–Fe", "distance_Å": 5.98, "neighbours": 4, "spins": "67% opposed", "J_meV": -0.04}, {"pair": "Fe–Fe", "distance_Å": 6.34, "neighbours": 4, "spins": "33% opposed", "J_meV": -0.32}, {"pair": "Fe–Fe", "distance_Å": 7.01, "neighbours": 4, "spins": "33% opposed", "J_meV": -0.08}, {"pair": "Fe–Fe", "distance_Å": 7.32, "neighbours": 4, "spins": "67% opposed", "J_meV": -0.37}]}, "structure": {"cell": {"a": 7.317, "c": 16.776}, "sites": [["Pb", "3a", 0, 0, -0.0021], ["Fe", "9b", 0.164, 0.836, 0.8279], ["H", "9b", 0.1337, 0.8663, 0.556], ["H", "9b", 0.1978, 0.8022, 0.1083], ["P", "3a", 0, 0, 0.6843], ["S", "3a", 0, 0, 0.3091], ["O", "3a", 0, 0, 0.3967], ["O", "3a", 0, 0, 0.5937], ["O", "9b", 0.1144, 0.8856, 0.7172], ["O", "9b", 0.1264, 0.8736, 0.1303], ["O", "9b", 0.207, 0.793, 0.5357], ["O", "9b", 0.2229, 0.7771, 0.9461]], "relaxed_in": "r²SCAN+U (U = 2.5 eV on Fe)", "starting_structure": "a measured one from the Crystallography Open Database"}, "ground_state": {"method": "r²SCAN+U", "program": "dft", "energy_above_hull_meV_per_atom": 0, "magnetic_order": "antiferromagnetic"}, "notes_on_the_results": {"notes": ["They are fitted to E = −Σ J e·e over pairs of unit vectors, so a positive J favours parallel spins. There are 7 couplings, out to 7.3 Å, which take in those of longer bonds. Of the couplings, 1 is too small to tell from none, and taken as none. The fit misses the energies by 0.03 meV per spin, where those energies span 67 meV per spin.", "All of one atom's couplings add up to: Fe +32.7 meV. In such a sum each counts as positive where it favours this order. In the model, parallel spins lie 67 meV per spin above this order, with the structure held.", "Cooled in UppASD, the model ends in a spiral or canted state, 7.9 meV per spin below this order. That gain is 32.5% of the cooled state's energy. In that state the Fe–Fe pairs at 3.60 Å that are parallel in this order have a mean cosine of −0.50, and the Fe–Fe pairs at 3.72 Å that are parallel in this order have a mean cosine of −0.50.", "In a classical Monte Carlo (UppASD) it is disordered even at a twenty-fifth of the 187 K of mean field, so no ordering temperature or magnons are given.", "The remaining notes are on the crystal's structure and ground state.", "A non-collinear magnetic order, of which none was calculated, is likely to be lower.", "In its magnetic order, a distortion shifts atoms by up to 0.08 Å, which is averaged out in the structure that is given."]}, "run_times": {"this_property": ["r²SCAN+U single point, 13 runs (spin-polarised): from 14 s (52 atoms, 25 k-points) to 45 s (52 atoms, 24 k-points) on 16 vCPUs (AMD EPYC), summing to 6.5 min.", "r²SCAN+U single point (26 atoms, 50 k-points, spin-polarised): 37 s on 4 vCPUs (AMD EPYC).", "UppASD, classical Heisenberg Monte Carlo temperature scan with the model's ground state (6 spins and 60 couplings per cell, supercells of some thousands of spins): 65 s on 16 vCPUs (AMD EPYC).", "Together these used 2.1 vCPU-hours."]}}